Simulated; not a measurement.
{"formula": "Ta6CrRh", "space_group": "I4/mmm", "property": "relaxed structure and formation energy", "method": {"name": "r²SCAN", "program": "dft", "known_error": "On alloys and other crystals with few anions or none in our tests, it missed measured formation enthalpies by 0.05 eV per atom and volumes by 1.5% on average. Its competing phases and elements may have used any of our builds. Put on one zero, their energies agreed within 0.13 meV per atom in nine of ten, but about one magnetic run in fifty ended in another state."}, "notes": ["A learned potential took the relaxation's first steps, and DFT finished it. No distortion of lower symmetry was looked for, except any that an order of spins or orbitals brings, so the crystal may be unstable against one.", "The values with spin–orbit coupling rest on a further run, with no atom moved. All the others leave it out.", "The hull is built from a list of measured and predicted phases of these elements, in the same method. Most of those were relaxed by a learned potential and then loosely by DFT, which in a few left the potential's cell as it was.", "In our tests the cohesive energies of 22 transition metals missed by 0.4 eV per atom on average, and a compound carries its elements' errors in proportion.", "The states at the Fermi level are averaged over about 0.1 eV.", "A label such as Ta1 counts that element's sites, in the structure's order.", "The formation energy is relative to bcc Ta, antiferromagnetic bcc Cr and fcc Rh.", "Our list of phases has no other structure of this formula, so none was compared.", "r²SCAN puts the magnetic metals Cr, Fe and Co too low in energy beside many of their compounds, so one that has been made can seem unstable, most of all where that element is among its competing phases. In our tests, the formation energies of CoSb, Co₂P, Zr₂Co, HfCo₂, FeGe, FeSi and Cr₃Si lay about 0.1 to 0.2 eV per atom above measured ones, but those of Pt's alloys with Cr or Fe (CrPt₃, FePt, FePt₃ and Fe₃Pt) lay about as far below."], "structure": {"cell": {"a": 4.51, "c": 13.091}, "sites": [["Ta", "4e", 0, 0, 0.2476], ["Ta", "8g", 0, 0.5, 0.1193], ["Cr", "2a", 0, 0, 0], ["Rh", "2b", 0, 0, 0.5]], "relaxed_in": "r²SCAN", "before_relaxation": {"source": "a calculated one from the Alexandria database", "space_group": "I4/mmm", "cell": {"a": 4.549, "c": 13.065}, "sites": [["Ta", "4e", 0, 0, 0.2472], ["Ta", "8g", 0, 0.5, 0.1201], ["Cr", "2a", 0, 0, 0], ["Rh", "2b", 0, 0, 0.5]]}}, "values": {"formation_energy_eV_per_atom": -0.127, "energy_above_hull_meV_per_atom": 59, "cohesive_energy_eV_per_atom": 7.21, "band_gap_eV": 0.0, "states_at_fermi_level_per_eV_per_atom": 0.59, "unenhanced_sommerfeld_coefficient_mJ_per_K2_per_mol_of_atoms": 1.39, "density_g_per_cm3": 15.47, "volume_Å3_per_atom": 16.64, "magnetic_order": "none", "formation_energy_with_spin_orbit_eV_per_atom": -0.135, "band_gap_with_spin_orbit_eV": 0.0, "states_at_fermi_level_with_spin_orbit_per_eV_per_atom": 0.59, "dimensions_of_bonding": 3, "is_polar": false, "nearest_neighbours_Å": {"Ta–Cr": 2.74, "Ta–Rh": 2.74, "Ta–Ta": 2.81}, "neighbours": {"Ta1": "12 Ta (4 at 2.81, 4 at 2.85 and 4 at 3.19 Å), 1 Cr at 3.24 Å and 1 Rh at 3.30 Å", "Ta2": "2 Cr at 2.74 Å, 2 Rh at 2.74 Å and 10 Ta at 2.81 to 3.42 Å", "Cr": "10 Ta (8 at 2.74 and 2 at 3.24 Å) and 4 Rh at 3.19 Å", "Rh": "10 Ta (8 at 2.74 and 2 at 3.30 Å) and 4 Cr at 3.19 Å"}, "lowest_mixture_of_other_formulas": [{"formula": "Ta5Rh", "space_group": "C2/m", "share_of_atoms": 0.75, "formation_energy_eV_per_atom": -0.247, "structure_is_from": "Alexandria"}, {"formula": "Ta", "space_group": "P-42_1m", "share_of_atoms": 0.125, "formation_energy_eV_per_atom": -0.01, "lies_below_the_elements_reference": true, "structure_is_from": "the Materials Project"}, {"formula": "Cr", "share_of_atoms": 0.125}], "energy_above_that_mixture_meV_per_atom": 59}, "notes_on_the_results": {"notes": ["No lower state came from starting with parallel or opposed spins."]}, "run_times": {"relaxation_and_ground_state": ["The learned potential PET-OMat, first guess at the structure, which DFT may not use (8 atoms): 10 s on 4 vCPUs (AMD EPYC).", "r²SCAN single point, 13 runs: from 6 s (8 atoms, 243 k-points, light settings) to 43 s (16 atoms, 128 k-points, spin-polarised, light settings) on 4 vCPUs (AMD EPYC), summing to 3.2 min.", "r²SCAN single point, 4 runs (16 atoms, spin-polarised, light settings): from 13 s (128 k-points) to 24 s (144 k-points) on 16 vCPUs (AMD EPYC), summing to 75 s.", "r²SCAN relaxation (8 atoms, 256 k-points, 6 steps): 18 s on 4 vCPUs (AMD EPYC).", "r²SCAN relaxation (8 atoms, 800 k-points, 5 steps): 12 s on 16 vCPUs (AMD EPYC).", "r²SCAN single point with band energies (8 atoms, 400 k-points, bands at 172 k-points): 21 s on 4 vCPUs (AMD EPYC).", "r²SCAN single point with density of states (8 atoms, 147 k-points, 1,176-point k-mesh for the density of states): 14 s on 4 vCPUs (AMD EPYC).", "r²SCAN+SOC single point with density of states (8 atoms, 147 k-points, 1,176-point k-mesh for the density of states): 17 s on 16 vCPUs (AMD EPYC).", "Together these used 45 vCPU-minutes."]}}